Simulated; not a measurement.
{"formula": "Ba3Pd2P2", "space_group": "Immm", "property": "optical response and colour of a metal", "method": {"name": "r²SCAN+rVV10", "program": "dft", "known_error": "In our tests on 21 metals, its reflectance near 633 nm missed the measured one by 4 percentage points in the median, but by 19 to 28 in copper, TiN and AuAl₂, and in an earlier test by 38 in VN."}, "notes": ["The spectrum is that of independent particles, without local fields or spin–orbit coupling. The free electrons' damping isn't calculated, but taken as 0.1 eV. The transitions between bands are smeared by 0.1 eV, and their lifetimes, which would smooth peaks and dips, are left out.", "A reflectance is a flat surface's at normal incidence, and the colour is that of its mirror reflection in daylight. They and ε are means over polarisations. The film is free-standing and has that mean ε, and the sunlight is AM1.5G. The sphere is far smaller than the wavelength, and a value for a range is a mean over photon energy.", "The lowest plasmon is taken as the first energy at which ε₁ rises through zero with an ε₂ under 2, or under 5 if that zero is sharp. The strongest peak of energy loss can lie far higher. Over 8 eV ε₁ often grazes zero, so the plasmon can be many eV wide, and another zero could have counted. Its energy hasn't been tested against measurement."], "caution": "Some of these results are doubtful; see the notes after them.", "values": {"unscreened_plasma_energy_of_free_electrons_eV": 1.96, "least_unscreened_plasma_energy_over_polarisations_eV": 0.69, "polarisation_of_plasmon_and_onset": "along a", "lowest_plasmon_eV": 9.69, "interband_onset_eV": null, "reflectance_percent": {"450 nm": 36, "550 nm": 41, "633 nm": 39, "650 nm": 38}, "permittivity_at_633_nm": {"ε1": 10, "ε2": 11}, "interband_ε2": {"0.5 eV": 3.4, "0.75 eV": 4.7, "1 eV": 6.8, "1.25 eV": 13, "1.5 eV": 9.9, "2 eV": 12, "3 eV": 9.3, "5 eV": 6.1}, "colour_CIELAB": {"L*": 70, "a*": -3, "b*": 5, "C*": 6}, "sunlight_absorbed_by_an_opaque_piece_percent": 61, "daylight_through_a_10_nm_film_percent": 35, "width_of_hyperbolic_range_eV": 0.33, "absorption_of_a_small_sphere_in_water_um2_per_um3": {"400 to 700 nm": 15, "700 to 1350 nm": 5.0}, "mean_interband_ε2_from_800_to_2500_nm": 8.0}, "structure": {"cell": {"a": 4.475, "b": 4.631, "c": 18.489}, "sites": [["Ba", "2a", 0, 0, 0], ["Ba", "4j", 0.5, 0, 0.1853], ["Pd", "4i", 0, 0, 0.4221], ["P", "4j", 0.5, 0, 0.3691]], "relaxed_in": "r²SCAN+rVV10", "starting_structure": "a calculated one from the Alexandria database"}, "ground_state": {"method": "r²SCAN+rVV10", "program": "dft", "energy_above_hull_meV_per_atom": 52, "magnetic_order": "none"}, "notes_on_the_results": {"notes": ["The free electrons' plasma energy is 1.96 eV (3.2 along a, 0.9 along b and 0.7 along c). The plasmon is given for light polarised along a, where the crystal conducts best. That polarisation's ε₁ first rises through zero at 0.83 eV, but with an ε₂ of 8.7 that is too damped to count as a plasmon. The lowest zero that is sharp, or has little loss, is the plasmon at 9.69 eV.", "Up to 8 eV, the mean ε₂ of the transitions between bands has local peaks of 13 at 1.3 eV and 12 at 2.2 eV. For light polarised along a, the ε₂ of the transitions between bands is already over 1 at 0.3 eV, the lowest energy that is looked at, so no onset is given. A clear window, in which it stays under 1 just above the plasmon, is looked for only where the plasmon lies under 5 eV.", "At 633 nm, depending on the polarisation, it reflects 41% along a, 36% along b and 41% along c, a contrast of 5 points.", "The absorption of a small sphere of it in water has no strong, clear peak between 0.5 and 5 eV, but rises to 66 μm² per μm³ by 5 eV. The sphere's plasmon needs ε₁ near −3.5 and a small ε₂.", "From 0.3 eV, the lowest energy that is looked at, to 0.63 eV the crystal is hyperbolic: ε₁ is negative for one polarisation and positive for another, and in both larger in size than ε₂. The loss matters least at 0.36 eV, where ε is −58 + 24i along a, 7.1 + 1.8i along b and 19 + 4.3i along c. Its upper end is set by the negative ε₁, and just beyond it ε is −8.4 + 8.6i along a.", "Its free electrons move almost only along one direction. Such a metal often opens a gap by a Peierls distortion, which needs a larger cell or less symmetry than the relaxation allows."]}, "run_times": {"this_property": ["r²SCAN+rVV10 single point with independent-particle optics (7 atoms, 320 k-points, 160-point k-mesh for the optics, 117 bands, k·p interpolation between the k-points): 83 s on 4 vCPUs (AMD EPYC)."]}}